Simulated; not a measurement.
{"formula": "C7H6N6O2", "space_group": "P-1", "property": "refractive index and optical absorption", "method": {"name": "r²SCAN+rVV10 by independent particles, moved to HSE06's gap, without excitons, local fields, phonons or spin–orbit coupling", "program": "dft", "known_error": "In our tests on three crystals of molecules or rare-gas atoms the refractive index was 6 to 9% too high, partly because their relaxed cells are denser than the measured ones."}, "notes": ["Local fields, which are strong in a molecule or a molecular ion, would lower the index most along its bonds, and can halve the birefringence, though they hardly changed a carbonate's.", "The onsets rest on HSE06's gap, which is too narrow in such crystals, and leave out excitons, which lower a real edge and so take back much of that error, or reverse it. In our two tests, that gap lay 0.3 and 0.4 eV above the measured edge of absorption.", "Coordinates of k are in the reciprocal axes of the conventional cell.", "The remaining notes are on the crystal's structure and ground state.", "In a crystal of molecules, the gap in r²SCAN+rVV10 was typically 35 to 45% narrower than by G₀W₀ in our tests."], "values": {"refractive_index_at_long_wavelengths": 1.84, "electronic_permittivity": 3.39, "refractive_index_at_589_nm": 1.92, "refractive_index_at_589_nm_by_polarisation": {"at 49° from c": 1.57, "another way at 49° from c": 1.93, "at 29° from b": 2.22}, "birefringence_at_long_wavelengths": 0.526, "birefringence_at_589_nm": 0.652, "abbe_number": 11, "onset_of_direct_absorption_at_1_per_μm_eV": 3.08, "onset_above_band_gap_eV": 0.05, "onset_of_direct_absorption_at_10_per_μm_eV": 3.13, "direct_absorption_at_589_nm_per_μm": 0, "efficiency_of_an_ideal_solar_cell_0.5_μm_thick_by_direct_absorption_percent": 2.8}, "structure": {"cell": {"a": 7.797, "b": 7.756, "c": 8.447, "alpha": 70.5, "beta": 72.28, "gamma": 60.77}, "sites": [["C", "2i", 0.0266, 0.1937, 0.1721], ["C", "2i", 0.0251, 0.1052, 0.7418], ["C", "2i", 0.0792, 0.9049, 0.8308], ["C", "2i", 0.1267, 0.7923, 0.3548], ["C", "2i", 0.1829, 0.0905, 0.2643], ["C", "2i", 0.2323, 0.8917, 0.3582], ["C", "2i", 0.3583, 0.3171, 0.1377], ["H", "2i", 0.0149, 0.6491, 0.8935], ["H", "2i", 0.1611, 0.6379, 0.4256], ["H", "2i", 0.2025, 0.8284, 0.8996], ["H", "2i", 0.3251, 0.2741, 0.9244], ["H", "2i", 0.3517, 0.8172, 0.432], ["H", "2i", 0.4276, 0.4424, 0.8934], ["O", "2i", 0.054, 0.397, 0.7106], ["O", "2i", 0.2821, 0.1108, 0.8172], ["N", "2i", 0.1276, 0.2118, 0.7555], ["N", "2i", 0.2891, 0.1932, 0.2659], ["N", "2i", 0.3307, 0.1867, 0.4145], ["N", "2i", 0.3475, 0.3637, 0.9727], ["N", "2i", 0.4175, 0.3019, 0.3755], ["N", "2i", 0.4389, 0.3859, 0.2065]], "relaxed_in": "r²SCAN+rVV10", "starting_structure": "a measured one from the Crystallography Open Database"}, "ground_state": {"method": "r²SCAN+rVV10", "program": "dft", "energy_above_hull_meV_per_atom": 404, "magnetic_order": "none"}, "notes_on_the_results": {"notes": ["Every transition is moved up by 0.94 eV, which makes the least direct gap 3.08 eV, as in HSE06. The band gap in HSE06 is 3.03 eV, and without phonons nothing is absorbed between the two.", "The transition across r²SCAN+rVV10's least direct gap, at a point near k = (0.56, 0.17, −0.04), is weak: its Kane energy 2|p|²/m is 0.12 eV, as a mean over polarisations. The first transition at that point whose mean Kane energy is 1 eV or more lies 1.02 eV higher. But absorption is strong just above that gap, so the transition across the least direct gap doesn't describe the edge.", "Some polarisation reaches 1 per μm at 3.08 eV, and at 3.17 eV all of them do, a spread of 0.09 eV. The first polarisation lies at 22° from a and the last at 31° from c, 85° apart.", "Up to 10 eV, the mean ε₂, smoothed by 0.1 eV, has 6 peaks, of which the lowest in energy and the most prominent are 1.7 at 3.3 eV, 4.1 at 4.2 eV, 3.4 at 5.6 eV and 3.7 at 6.3 eV.", "Sunlight (AM1.5G) offers 1.7 mA/cm² above the band gap of 3.03 eV, of which a film 500 nm thick on a mirror, with no reflection at its front, absorbs 1.1. With only the radiative loss of a perfect absorber with that gap, a film's efficiency would be 2.8%.", "The remaining notes are on the crystal's structure and ground state.", "Its volume ends 7% smaller than in the measured structure from which it began. The calculation leaves out thermal and zero-point expansion."]}, "run_times": {"this_property": ["HSE06 single point with band energies (42 atoms, 3×3×3 k-mesh, bands at 10 k-points): 23 s on 16 vCPUs (AMD EPYC).", "r²SCAN+rVV10 single point with independent-particle optics (42 atoms, 48 k-points, 177 bands, k·p interpolation between the k-points): 21 s on 16 vCPUs (AMD EPYC).", "r²SCAN+rVV10 single point with independent-particle optics (42 atoms, 48 k-points, 1 k-point for the optics, 55 empty bands): 26 s on 16 vCPUs (AMD EPYC).", "Together these used 19 vCPU-minutes."]}}